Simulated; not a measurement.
{"formula": "Sr2YGaTe5", "space_group": "Cmc2_1", "property": "vacancy", "of": {"defect": "Te vacancy", "site": ["Te", "4a", 0, 0.4981, 0.9167], "charge": 0}, "method": {"name": "r²SCAN+rVV10 supercell, relaxed in a fixed cell", "program": "dft", "known_error": "In 25 pure metals the vacancy's energy was 0.3 eV from the measured one on average and up to 1.1 eV off, and five vacancies other than O's in compounds with a gap were 0.2 to 1.1 eV too low; no alloy or metallic compound was checked, and of magnetic compounds only two oxides, whose O vacancies were 0.3 and 0.9 eV too high."}, "notes": ["It is in a supercell of 90 atoms that repeats every 13.7 Å.", "In the compound the chemical potential of Te is at most its element's, and wherever it is lower, the vacancy costs less by as much.", "Only the neutral defect was calculated, though in a crystal with a gap a charged one may cost less.", "An element's sites are numbered in the order in which the structure lists them.", "The values leave out spin–orbit coupling.", "The remaining notes are on the crystal's structure and ground state.", "Without spin–orbit coupling, a narrow gap in r²SCAN+rVV10 of a compound of Sb, Te, Hg or Tl can be too wide as well as too narrow.", "With spin–orbit coupling a gap in r²SCAN+rVV10 is usually too narrow, so it needn't be nearer the real one than the gap without."], "values": {"formation_energy_with_its_atom_put_in_its_element_eV": 1.86, "the_same_with_no_atom_moved_eV": 2.7, "element_as": "trigonal Te (space group P3_121)", "change_of_net_moment_muB": 0.0}, "structure": {"cell": {"a": 4.355, "b": 19.865, "c": 13.715}, "sites": [["Sr", "4a", 0, 0.1194, 0], ["Sr", "4a", 0, 0.1249, 0.3582], ["Y", "4a", 0, 0.2048, 0.6582], ["Ga", "4a", 0, 0.4404, 0.2521], ["Te", "4a", 0, 0.0438, 0.6399], ["Te", "4a", 0, 0.2937, 0.0055], ["Te", "4a", 0, 0.3134, 0.319], ["Te", "4a", 0, 0.3555, 0.6774], ["Te", "4a", 0, 0.4981, 0.9167]], "relaxed_in": "r²SCAN+rVV10", "starting_structure": "a calculated one from the Alexandria database"}, "ground_state": {"method": "r²SCAN+rVV10", "program": "dft", "energy_above_hull_meV_per_atom": 9, "magnetic_order": "none"}, "notes_on_the_results": {"notes": ["Of the sites that DFT relaxed, the cheapest is Te5.", "Relaxing moves the nearest atom, Ga, by 0.75 Å inwards.", "The crystal's gap in r²SCAN+rVV10 is 0.86 eV, and the vacancy leaves no level deep in it, and no free electrons or holes. Its filled levels lie in the valence band or near it, so any electrons that it frees lie that low, which doesn't rule out a deep donor.", "A learned potential (PET-OMat) gave DFT its first guesses, and found no other low minimum by pushing the atoms around this vacancy. From the undistorted crystal, DFT reached the same energy. Also relaxed: Te3, 0.36 eV higher (its largest move is Ga's 0.84 Å and its shortest new contact is Ga–Y at 3.22 Å); Te1, 0.78 eV higher (its largest move is Ga's 0.34 Å); Te4, 1.33 eV higher (its largest move is Y's 0.51 Å and its highest filled level lies about 1.4 eV above the valence band). A further site was relaxed only with that potential, which puts Te2 higher, though it can misrank them."]}, "run_times": {"this_property": ["The learned potential PET-OMat, relaxations of a supercell with a vacancy (89 atoms, 5 defect positions): 48 s on 16 vCPUs (Intel Xeon).", "r²SCAN+rVV10 relaxation in a fixed cell, 9 runs (4 k-points): from 44 s (89 atoms, 7 steps) to 2.3 min (89 atoms, 10 steps) on 16 vCPUs, summing to 13 min.", "r²SCAN+rVV10 single point, 22 runs: from 21 s (89 atoms, 4 k-points) to 2.5 min (89 atoms, 4 k-points, spin-polarised) on 16 vCPUs, summing to 24 min.", "Together these used 10 vCPU-hours.", "Its runs, timed or not, include those on the perfect crystal, but not any shared ones behind its element's energy."]}}